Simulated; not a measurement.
{"formula": "MnNi3", "space_group": "R-3m", "property": "Bader charges", "method": {"name": "r²SCAN, with Bader's analysis of the density", "program": "our DFT code", "known_error": "In our tests on over 100 crystals, our DFT code's and VASP's mean charges of an element differed by 0.01 e in the median, and by about 0.3 e at most, in perchlorates, where our DFT code's match a calculation with all the electrons."}, "notes": ["A Bader charge is not an oxidation state: in a salt it's usually smaller, and in an alloy it also counts how the atoms share the space.", "Our own script averages the atoms' charges, and gives any maximum of the density on a bond between two like atoms of a non-metal or metalloid to those atoms.", "Electrons between the atoms, as in an electride, count as an atom's unless the density has a maximum there.", "The remaining notes are on the crystal's structure and ground state.", "r²SCAN can give a metal moments that are too large, or that the real one lacks, and can choose the wrong order."], "structure": {"cell": {"a": 5.021, "c": 18.431}, "sites": [["Mn", "3a", 0, 0, 0], ["Mn", "6c", 0, 0, 0.2205], ["Ni", "9e", 0.5, 0, 0], ["Ni", "18h", 0.1624, 0.8376, 0.5561]], "relaxed_in": "r²SCAN", "starting_structure": "a calculated one from the Alexandria database"}, "values": {"mean_charges_e": {"Mn": 0.68, "Ni": -0.23}, "mean_basin_volumes_Å3": {"Mn": 10.1, "Ni": 11.5}}, "ground_state": {"method": "r²SCAN", "program": "our DFT code", "energy_above_hull_meV_per_atom": 24, "magnetic_order": "ferromagnetic"}, "notes_on_the_results": {"notes": ["The remaining notes are on the crystal's structure and ground state.", "The crystal lies 24 meV per atom above another structure of this formula, a measured one (COD 1523338) in space group Pm-3m."]}, "run_times": {"this_property": ["Our DFT code, r²SCAN single point with Bader charges (12 atoms, 700 k-points, spin-polarised): 35 s on 16 vCPUs (AMD EPYC)."]}}